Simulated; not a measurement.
{"formula": "Li2SeCl6", "space_group": "R-3", "property": "electric field gradients and quadrupole couplings", "method": {"name": "r²SCAN+rVV10", "program": "dft", "known_error": "In our tests on 74 crystals, 83 quadrupole couplings of various elements lay typically 10% from the measured ones, and within 25% four times in five, though small ones can be far off."}, "notes": ["The gradients are for atoms at rest. Vzz is the tensor's principal value of largest size. A coupling is the size of eQVzz/h, for the isotope's tabulated quadrupole moment Q (Stone, IAEA, INDC(NDS)-0833, 2021).", "The remaining notes are on the crystal's structure and ground state.", "The gap of a halide in r²SCAN+rVV10 is typically 25 to 35% too narrow, by our tests."], "structure": {"cell": {"a": 6.22, "c": 17.379}, "sites": [["Li", "6c", 0, 0, 0.3322], ["Se", "3a", 0, 0, 0], ["Cl", "18f", -0.0032, 0.3173, 0.9204]], "relaxed_in": "r²SCAN+rVV10", "starting_structure": "a calculated one, made by putting other elements into a structure from the Materials Project or the Crystallography Open Database and relaxing it with the learned potential PET-OMat"}, "values": {"sites": {"Li": {"Vzz_1e21_V_per_m2": 0.0}, "Se": {"Vzz_1e21_V_per_m2": -0.22, "asymmetry": 0.0}, "Cl": {"Vzz_1e21_V_per_m2": 20.6, "asymmetry": 0.05, "Vzz_axis": "towards a neighbouring Se", "isotope": "35Cl", "quadrupole_coupling_size_MHz": 40.7, "highest_NQR_line_MHz": 20.4}}}, "ground_state": {"method": "r²SCAN+rVV10", "program": "dft", "energy_above_hull_meV_per_atom": 15, "magnetic_order": "none"}, "notes_on_the_results": {"notes": ["Among the atoms of Cl, Vzz lies along 3 different directions.", "By Löwdin's projections, Cl's p orbital along the axis of Vzz holds 1.54 electrons, and the two across it 1.94 each on average. These counts move charge from anions to cations, so they compare only between sites with like neighbours, and to about 0.03 electron. In our tests such counts followed large changes of a gradient, but not always those of about 10%.", "At Li, Vzz is under 0.005 in size, and is counted as zero."]}, "run_times": {"this_property": ["r²SCAN+rVV10 single point with electric field gradients (9 atoms, 6×6×6 k-mesh): 23 s on 4 vCPUs (Intel Xeon).", "r²SCAN+rVV10 single point (9 atoms, 6×6×6 k-mesh): 25 s on 4 vCPUs (Intel Xeon).", "Together these used 3.2 vCPU-minutes."]}}